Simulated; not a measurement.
{"formula": "Pd2VSe4", "space_group": "C2/m", "property": "relaxed structure and formation energy", "method": {"name": "r²SCAN", "program": "dft", "known_error": "On magnetic metals in our tests, it missed measured formation enthalpies by 0.08 eV per atom and volumes by 2% on average. Its competing phases and elements may have used any of our builds. Put on one zero, their energies agreed within 0.13 meV per atom in nine of ten, but about one magnetic run in fifty ended in another state."}, "notes": ["A learned potential took the relaxation's first steps, and DFT finished it. No distortion of lower symmetry was looked for, except any that an order of spins or orbitals brings, so the crystal may be unstable against one.", "The hull is built from a list of measured and predicted phases of these elements, in the same method. Most of those were relaxed by a learned potential and then loosely by DFT, which in a few left the potential's cell as it was.", "In our tests the cohesive energies of 22 transition metals missed by 0.4 eV per atom on average, and a compound carries its elements' errors in proportion.", "The states at the Fermi level are averaged over about 0.1 eV.", "A label such as Se1 counts that element's sites, in the structure's order.", "Our list of phases has no other structure of this formula, so none was compared.", "A non-collinear magnetic order, of which none was calculated, may be lower.", "Without a U, r²SCAN can turn an insulating sulfide or selenide with moments into a metal, as r²SCAN did GaV₄S₈ in our tests, though most such metals had no gap in HSE06 either.", "r²SCAN can give a metal moments that are too large, or that the real one lacks, and can choose the wrong order."], "caution": "Some of these results are doubtful; see the notes after them.", "structure": {"cell": {"a": 12.704, "b": 3.752, "c": 6.518, "beta": 118.96}, "sites": [["Pd", "4i", 0.2617, 0, 0.2898], ["V", "2a", 0, 0, 0], ["Se", "4i", 0.114, 0, 0.4442], ["Se", "4i", 0.374, 0, 0.0373]], "relaxed_in": "r²SCAN", "before_relaxation": {"source": "a calculated one from the Alexandria database", "space_group": "C2/m", "cell": {"a": 12.765, "b": 3.633, "c": 6.567, "beta": 118.27}, "sites": [["Pd", "4i", 0.2639, 0, 0.2978], ["V", "2a", 0, 0, 0], ["Se", "4i", 0.1034, 0, 0.4313], ["Se", "4i", 0.3713, 0, 0.0318]]}}, "values": {"formation_energy_eV_per_atom": -0.503, "energy_above_hull_meV_per_atom": 94, "cohesive_energy_eV_per_atom": 3.79, "band_gap_eV": 0.0, "states_at_fermi_level_per_eV_per_atom": 0.52, "unenhanced_sommerfeld_coefficient_mJ_per_K2_per_mol_of_atoms": 1.22, "density_g_per_cm3": 7.08, "volume_Å3_per_atom": 19.42, "magnetic_order": "antiferromagnetic", "kind_of_order_is_decided_in_this_method": true, "net_moment_μB_per_formula_unit": 0.0, "dimensions_of_bonding": 3, "is_polar": false, "nearest_neighbours_Å": {"Pd–Se": 2.52, "V–Se": 2.53}, "neighbours": {"Pd": "6 Se (3 at 2.52, 1 at 2.65 and 2 at 2.73 Å) and 1 V at 2.92 Å [PdSe₆ octahedron, angles 81 to 96°]", "V": "6 Se (2 at 2.53 and 4 at 2.55 Å) and 2 Pd at 2.92 Å [VSe₆ octahedron, angles 85 to 95°]", "Se1": "3 Pd at 2.52 Å and 1 V at 2.53 Å", "Se2": "2 V at 2.55 Å and 3 Pd (1 at 2.65 and 2 at 2.73 Å)"}, "shortest_distances_of_other_pairs_Å": {"Pd–Pd": 3.45, "V–V": 3.75}, "lowest_mixture_of_other_formulas": [{"formula": "PdSe", "space_group": "P4_2/m", "share_of_atoms": 0.457, "formation_energy_eV_per_atom": -0.389, "structure_is_from": "the Materials Project"}, {"formula": "V5Se8", "space_group": "C2/m", "share_of_atoms": 0.371, "formation_energy_eV_per_atom": -0.98, "structure_is_from": "the Materials Project"}, {"formula": "PdSe2", "space_group": "Pbca", "share_of_atoms": 0.171, "formation_energy_eV_per_atom": -0.325, "structure_is_from": "the Materials Project"}], "energy_above_that_mixture_meV_per_atom": 94}, "notes_on_the_results": {"notes": ["In a separate calculation of its elastic constants at 0 K, a strain lowered the structure's energy, so it came out mechanically unstable. These values are for it undistorted.", "Through its 6 Se, Pd shares a face with 1 V, edges with 6 Pd, and corners with 6 V. Through its 6 Se, V shares faces with 2 Pd, edges with 2 V, and corners with 12 Pd.", "The formation energy is relative to fcc Pd (ferromagnetic in r²SCAN, unlike the real metal; the moments lower that metal by about 10 meV per Pd atom), bcc V and trigonal Se."]}, "run_times": {"relaxation_and_ground_state": ["The learned potential PET-OMat, first guess at the structure, which DFT may not use (7 atoms): 9 s on 4 vCPUs (Intel Xeon).", "r²SCAN single point, 2 runs (7 atoms): 11 s (64 k-points, spin-polarised) and 17 s (324 k-points, light settings) on 4 vCPUs (Intel Xeon).", "r²SCAN single point, 12 runs (spin-polarised): from 7 s (7 atoms, 324 k-points, light settings) to 27 s (14 atoms, 200 k-points, light settings) on 16 vCPUs (AMD EPYC), summing to 3.0 min.", "r²SCAN relaxation, 2 runs (spin-polarised): 22 s (7 atoms, 288 k-points, 9 steps) and 47 s (14 atoms, 432 k-points, 5 steps) on 16 vCPUs (AMD EPYC).", "r²SCAN single point with band energies (14 atoms, 432 k-points, bands at 225 k-points, spin-polarised): 68 s on 16 vCPUs (Intel Xeon).", "Together these used 88 vCPU-minutes."]}}